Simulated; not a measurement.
{"formula": "Na2Er2O(BO3)2", "space_group": "P2_1/c", "property": "lattice thermal conductivity", "of": {"temperature_K": 600}, "method": {"name": "the phonons' Boltzmann equation with three-phonon, four-phonon and isotope scattering, and wave-like tunnelling between branches, on forces from r²SCAN", "program": "Our DFT code, phono3py 4.13 and FourPhonon 1.3, with our own scripts for the force constants", "known_error": "In our tests near 300 K, some in PBEsol, crystals that were too anharmonic for this method or had imaginary modes came out at 0.3 to 4 times the measured value."}, "notes": ["The crystal is taken as perfectly ordered, and any mixing of its elements on one kind of site, as in a solid solution, would usually lower the conductivity, and greatly if their masses differ widely.", "An element's sites are numbered in the order in which the structure lists them.", "Wavevectors q are in the reciprocal axes of the conventional cell.", "Our tests of these vibrations against measurement had no crystal with a partly filled 4f shell in the core.", "The remaining notes are on the crystal's structure and ground state.", "Er is calculated as trivalent, with its 4f electrons held in the core, so their moment and levels are left out. Its PAW file is pslibrary's, regenerated with an added f projector that was set by agreement with VASP.", "The gap in r²SCAN is usually too narrow, but the 4f levels that are left out, above all Pr's and Tb's, can really lie inside a wide gap, and make the real one narrower still."], "caution": "Some of these results are doubtful; see the notes after them.", "structure": {"cell": {"a": 10.5, "b": 6.155, "c": 10.132, "beta": 117.72}, "sites": [["Na", "4e", 0.0241, 0.058, 0.2611], ["Na", "4e", 0.111, 0.7333, 0.0495], ["Er", "4e", 0.3179, 0.0813, 0.9143], ["Er", "4e", 0.4848, 0.5391, 0.1831], ["B", "4e", 0.1857, 0.2481, 0.5818], ["B", "4e", 0.2933, 0.6528, 0.8522], ["O", "4e", 0.1029, 0.1639, 0.9443], ["O", "4e", 0.1332, 0.1461, 0.666], ["O", "4e", 0.1843, 0.7474, 0.8665], ["O", "4e", 0.335, 0.2354, 0.1339], ["O", "4e", 0.3525, 0.0447, 0.4146], ["O", "4e", 0.3517, 0.7414, 0.2713], ["O", "4e", 0.474, 0.6254, 0.5966]], "relaxed_in": "r²SCAN", "starting_structure": "a calculated one from the Materials Project"}, "values": {"conductivity_W_per_m_K": null}, "ground_state": {"method": "r²SCAN", "program": "our DFT code", "energy_above_hull_meV_per_atom": 0, "magnetic_order_without_4f_moments": "none"}, "notes_on_the_results": {"notes": ["The conductivity isn't settled, since at 600 K the calculated widths of its phonons are on average 8.9% of their frequencies, and we trust this perturbation theory only up to 8%. Without four-phonon scattering, whose calculated rates are unsure once they are so high, the mean width would be 4.6%. The fitted force constants give no imaginary phonon.", "The solution itself came to 1.05 W/(m K), as a mean over directions. That and the figures below may be far off, and count as no values. In our tests, crystals that were too anharmonic mostly came out at 0.4 to 0.9 times their measured conductivities, but CuI at 4 times. The force constants were fitted to the forces in 70 randomly displaced supercells, with Born charges found by perturbation theory in our DFT code with r²SCAN.", "By direction, the solution came to 0.90 W/(m K) along a, 1.18 along b and 1.15 along c, and its principal values are 0.82, 1.15 and 1.18. The lowest lies 1° from the normal to b and c.", "The heat capacity is 3.26 MJ/(m³ K). In displacements as large as classical thermal motion's, the cubic forces are 20% of the harmonic ones. The strongest bonds set that figure, which says little of a loosely held atom. Over all the modes, most of which carry little heat, the phonons' widths are on average 8.9% of their frequencies, and would be 4.6% without four-phonon scattering. Four-phonon collisions make 21% of the scattering of those that carry the heat.", "Half of the heat is carried by phonons below 45 cm⁻¹, and nine tenths below 220, in a spectrum that reaches 1413 and whose widest gap runs from 953 to 1186. Half is carried by free paths of over 7.1 nm, in modes that hold 0.44% of the heat capacity. Half is carried by phonons that are faster than 2.6 km/s, and half by those that live longer than 2.5 ps. These medians follow whichever modes still carry the heat, so more scattering can raise them.", "By frequency, in steps of 50 cm⁻¹ from zero, the shares of the heat are 54, 29, 4, 3, 2, 2, 1 and 1%, with 5% above 400. By branch, counted from the lowest at each wavevector, the first 6 carry 26, 28, 20, 5, 2 and 1%, and the other 150 together 18%.", "These are the 8 modes with the largest shares of the heat on this mesh of 63 wavevectors, each with its number of equivalent wavevectors, its frequency, speed and lifetime, and their joint share: branch 3 at q = (0, 1/7, 0), ×2, 44 cm⁻¹, 5.4 km/s, 4.7 ps, 8.3%; branch 2 at q = (1/3, 1/7, 0), ×4, 41 cm⁻¹, 2.7 km/s, 3.6 ps, 4.3%; branch 2 at q = (0, 1/7, 0), ×2, 23 cm⁻¹, 3.0 km/s, 7.6 ps, 4.0%; branch 3 at q = (1/3, 0, 0), ×2, 58 cm⁻¹, 3.6 km/s, 2.9 ps, 4.0%; branch 2 at q = (1/3, 1/7, −1/3), ×4, 45 cm⁻¹, 2.8 km/s, 2.6 ps, 3.7%; branch 2 at q = (0, 0, 1/3), ×2, 37 cm⁻¹, 2.8 km/s, 4.2 ps, 3.6%; branch 1 at q = (1/3, 1/7, −1/3), ×4, 41 cm⁻¹, 2.5 km/s, 3.1 ps, 3.5%; branch 1 at q = (0, 1/7, 1/3), ×4, 42 cm⁻¹, 2.7 km/s, 2.8 ps, 3.5%. The modes nearest Γ also stand for the longer waves that the mesh misses, so their shares, and those of the lowest frequencies, depend on the mesh. The four-phonon rates are sampled at random, so the lifetime and share of a mode that is scattered mostly that way can be far off.", "It would be 16% higher without four-phonon scattering, 1% higher with one isotope of each element, and the same by relaxation times. Tunnelling between modes gives 57% of it, or 0.60 W/(m K), which is left out of the shares of the heat above. Our own correction for the longest sound waves, which phono3py's mesh samples poorly, gives 9% of the conductivity. In grains of 100 nm, whose walls scatter every phonon, it is 1.01 W/(m K), or 96% as much. That includes 0.60 W/(m K) of tunnelling, which was calculated again with the walls' scattering added to the modes' widths. Of the heat in those grains, tunnelling aside, half is carried below 46 cm⁻¹ and nine tenths below 237, and the lowest three branches carry 72%. With tunnelling, the conductivity within such a grain is 0.87 W/(m K) along a, 1.13 along b and 1.11 along c. Tunnelling isn't calculated again for the mean values without four-phonon scattering and with one isotope of each element, but is held at 0.60 W/(m K).", "By the fitted force constants, the lowest optical mode at Γ is 74 cm⁻¹, with 78% of its kinetic energy on Er (43% on Er1 and 35% on Er2) and 14% on O; and the lowest mode of the waves that double the cell, at q = (1/2, 0, 0), is 39 cm⁻¹, moving the atoms mostly along c, with 78% of its kinetic energy on Er (40% on Er2 and 38% on Er1) and 16% on O. Under 40 cm⁻¹ the fit can be off by tens of cm⁻¹, and can hide a weak instability. A mode can be low because its atoms are heavy, so these shares needn't show which atom is held most loosely.", "At 600 K its phonons are strongly damped. Heat then also shifts their frequencies, which is left out, and can change the value by a third or more. The 4f levels of Er, which scatter phonons and hold heat in a real crystal, are left out.", "A separate calculation of its harmonic spectrum, by frozen waves, found no imaginary mode at its own wavevectors."]}, "run_times": {"this_property": ["Drawing of randomly displaced supercells: 8 s on 4 vCPUs (AMD EPYC).", "Our DFT code, r²SCAN single point, 74 runs: from 9 s (156 atoms, 1 k-point) to 1.7 min (260 atoms, 4 k-points) on 16 vCPUs (AMD EPYC), summing to 37 min.", "Our DFT code, r²SCAN DFPT permittivity and Born charges with their ground state (52 atoms, 24 k-points): 7.1 min on 16 vCPUs (AMD EPYC).", "phono3py and FourPhonon, phonon Boltzmann transport with three-phonon scattering and randomly sampled four-phonon processes, after a fit of force constants to given forces (52 atoms, 63 three-phonon q-points): 35 min on 16 vCPUs (AMD EPYC).", "Together these used 21 vCPU-hours."]}}